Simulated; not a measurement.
{"formula": "K3Pu2Cl8", "space_group": "Cmmm", "property": "magnetic ground state among collinear orders", "method": {"name": "r²SCAN+rVV10", "program": "dft", "known_error": "On compounds of Ce, Yb and the actinides in our tests, it told rightly whether a magnet has a net moment or is an antiferromagnet in 29 of 41, and gave moments to 30 of 43 that have no magnetic order."}, "notes": ["The moments are spins alone, and a site's is that within a sphere whose radius is about 0.4 of its atom's shortest bond.", "The values with spin–orbit coupling rest on a further run, with no atom moved and the spins started along c. All the others leave it out. A small change in an actinide's spin doesn't show that the coupling matters little.", "The polarisation is averaged over about 0.1 eV.", "A partly filled 5f shell has several states in r²SCAN, and a calculation can end in one that is up to 0.1 eV per atom above the lowest, with another gap and another ranking of the magnetic orders. In our tests, r²SCAN's volumes for metals with moments on plutonium ran from 6% too small to 10% too large. In our tests, r²SCAN put plutonium's dihalides, Pu₂Cl₅ and Pu₂Br₅ 50 to 150 meV per atom below mixtures of the metal and the trihalide. That is doubtful, since a study of the phase diagram of Pu and PuCl₃ found no lower chloride (Los Alamos report LADC-5728).", "The moments on plutonium are the spins alone, without the orbital moment, which opposes the spin and is usually as large or larger. The real moments on plutonium, and their order, may be quite different, and in many such metals they vanish. With five 5f electrons plutonium's real moment is about 1 μB at most, and with six it is zero, so a larger spin here doesn't mean a larger real moment.", "Without a U, r²SCAN+rVV10 can turn an insulating oxide or halide with moments into a metal.", "r²SCAN+rVV10 can give a metal moments that are too large, or that the real one lacks, and can choose the wrong order."], "caution": "Some of these results are doubtful; see the notes after them.", "values": {"magnetic_order": "ferromagnetic", "kind_of_order_is_decided_in_this_method": false, "net_moment_μB_per_formula_unit": 11.0, "magnetisation_T": 0.37, "site_moments_μB": {"Pu": 5.18}, "spin_polarisation_at_fermi_level_percent": 100, "whole_band_gap_of_the_insulating_spin_eV": 5.03, "with_spin_orbit": {"sizes_of_spin_moments_μB": {"Pu": 5.03}, "net_spin_moment_μB_per_formula_unit": 10.73}, "without_it_on_the_same_k_points": {"sizes_of_spin_moments_μB": {"Pu": 5.18}, "net_spin_moment_μB_per_formula_unit": 11.0}, "list_of_orders": [{"order": "parallel spins", "energy_meV_per_magnetic_atom": 0}, {"order": "spins opposed in none of the Pu–Pu pairs at 4.86 Å, none at 4.91 Å and all at 7.20 Å", "energy_meV_per_magnetic_atom": 1.6}, {"order": "spins opposed in none of the Pu–Pu pairs at 4.86 Å, all at 4.91 Å and none at 7.20 Å", "energy_meV_per_magnetic_atom": 2.3}, {"order": "spins opposed in none of the Pu–Pu pairs at 4.86 Å, all at 4.91 Å and all at 7.20 Å", "energy_meV_per_magnetic_atom": 2.3}, {"order": "spins opposed in all of the Pu–Pu pairs at 4.86 Å, none at 4.91 Å and none at 7.20 Å", "energy_meV_per_magnetic_atom": 5.7}]}, "structure": {"cell": {"a": 9.719, "b": 14.663, "c": 4.913}, "sites": [["K", "2a", 0, 0, 0], ["K", "4h", 0.2741, 0, 0.5], ["Pu", "4i", 0, 0.2545, 0], ["Cl", "4j", 0, 0.1297, 0.5], ["Cl", "4j", 0, 0.3571, 0.5], ["Cl", "8p", 0.2474, 0.1356, 0]], "relaxed_in": "r²SCAN+rVV10", "starting_structure": "a calculated one from the Alexandria database"}, "ground_state": {"method": "r²SCAN+rVV10", "program": "dft", "energy_above_hull_meV_per_atom": 45}, "notes_on_the_results": {"notes": ["By their coarse meshes of k-points, the list's energies can be several meV off.", "The crystal's relaxation moved far from the starting structure.", "The crystal's relaxation began in space group C2/m with 13 atoms in the primitive cell, and ended within 0.03 Å of the higher symmetry of space group Cmmm.", "The magnetic order is undecided, since the lowest states are too close to rank with confidence. One of them has opposed spins and no net moment, and the values are for another.", "This is the lowest state found from 18 collinear starts. The list's distances and energies, per Pu, are from rougher runs with fewer k-points, on the structure relaxed from parallel spins. With the two compared states relaxed and with the full k-points, the best other state lies within 0.1 meV per Pu of it. The list leaves out further states, from +4.5 up.", "It is a half-metal, with its gap in the minority spin. DFT can miss strong correlation in the 5f bands of plutonium, so the real states at the Fermi level may be quite different."]}}